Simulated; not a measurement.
{"formula": "TiPd3Zn2", "space_group": "P4/mmm", "property": "optical response and colour of a metal", "method": {"name": "r²SCAN", "program": "dft", "known_error": "In our tests on 21 metals, its reflectance near 633 nm missed the measured one by 4 percentage points in the median, but by 19 to 28 in copper, TiN and AuAl₂, and in an earlier test by 38 in VN."}, "notes": ["The spectrum is that of independent particles, without local fields or spin–orbit coupling. The free electrons' damping isn't calculated, but taken as 0.1 eV. The transitions between bands are smeared by 0.1 eV, and their lifetimes, which would smooth peaks and dips, are left out.", "A reflectance is a flat surface's at normal incidence, and the colour is that of its mirror reflection in daylight. They and ε are means over polarisations. The film is free-standing and has that mean ε, and the sunlight is AM1.5G. The sphere is far smaller than the wavelength, and a value for a range is a mean over photon energy. The dip is the lowest clear local minimum from 390 to 750 nm, and its place is only rough.", "These are the figures of the magnetic order that is given, and can change much with that order. The plasma energy and colour can be far off if the moments are false.", "The lowest plasmon is taken as the first energy at which ε₁ rises through zero with an ε₂ under 2, or under 5 if that zero is sharp. The strongest peak of energy loss can lie far higher. Over 8 eV ε₁ often grazes zero, so the plasmon can be many eV wide, and another zero could have counted. Its energy hasn't been tested against measurement.", "The remaining notes are on the crystal's structure and ground state.", "r²SCAN can give a metal moments that are too large, or that the real one lacks, and can choose the wrong order."], "caution": "The crystal's structure or ground state is in some doubt; see the notes after the results.", "structure": {"cell": {"a": 2.879, "c": 10.441}, "sites": [["Ti", "1a", 0, 0, 0], ["Pd", "1d", 0.5, 0.5, 0.5], ["Pd", "2h", 0.5, 0.5, 0.1788], ["Zn", "2g", 0, 0, 0.34]], "relaxed_in": "r²SCAN", "starting_structure": "a calculated one from the Alexandria database"}, "values": {"unscreened_plasma_energy_of_free_electrons_eV": 4.77, "least_unscreened_plasma_energy_over_polarisations_eV": 4.54, "polarisation_of_plasmon_and_onset": "along c", "lowest_plasmon_eV": 11.3, "interband_onset_eV": null, "reflectance_percent": {"450 nm": 51, "550 nm": 53, "633 nm": 58, "650 nm": 59}, "permittivity_at_633_nm": {"ε1": -5.0, "ε2": 16}, "dip_in_reflectance": {"wavelength_nm": 470, "reflectance_percent": 50}, "interband_ε2": {"0.5 eV": 48, "0.75 eV": 46, "1 eV": 44, "1.25 eV": 32, "1.5 eV": 26, "2 eV": 16, "3 eV": 16, "5 eV": 7.5}, "plasmonic_quality_−ε1/ε2_at_633_nm": 0.3, "colour_CIELAB": {"L*": 78, "a*": 1, "b*": 3, "C*": 4}, "sunlight_absorbed_by_an_opaque_piece_percent": 39, "daylight_through_a_10_nm_film_percent": 28, "width_of_hyperbolic_range_eV": 0.0, "absorption_of_a_small_sphere_in_water_um2_per_um3": {"400 to 700 nm": 16, "700 to 1350 nm": 4.8}, "mean_interband_ε2_from_800_to_2500_nm": 39}, "ground_state": {"method": "r²SCAN", "program": "dft", "energy_above_hull_meV_per_atom": 25, "magnetic_order": "ferromagnetic", "kind_of_order_is_decided_in_this_method": false}, "notes_on_the_results": {"notes": ["The free electrons' plasma energy is 4.77 eV (4.5 across c and 5.2 along c). The plasmon is given for light polarised along c, where the crystal conducts best. That polarisation's ε₁ first rises through zero at 0.74 eV, but with an ε₂ of 67 that is too damped to count as a plasmon. The lowest zero that is sharp, or has little loss, is the plasmon at 11.30 eV.", "For light polarised along c, the ε₂ of the transitions between bands is already over 1 at 0.3 eV, the lowest energy that is looked at, so no onset is given. A clear window, in which it stays under 1 just above the plasmon, is looked for only where the plasmon lies under 5 eV.", "At 633 nm, by axis, ε is −1.6 + 17i across c and −12 + 15i along c. Depending on the polarisation, it reflects 53% across c and 68% along c, a contrast of 15 points.", "The absorption of a small sphere of it in water has no strong, clear peak between 0.5 and 5 eV, but rises to 65 μm² per μm³ by 5 eV. The sphere's plasmon needs ε₁ near −3.5 and a small ε₂.", "From 2.10 eV to 3.01 eV, ε₁ is negative for one polarisation and positive for another, and that is the widest of several such stretches. But to count as hyperbolic it has to be larger in size than ε₂ in both, and no such range is 0.05 eV wide. Within that stretch it comes nearest at 2.64 eV, where ε is 2.1 + 16i across c and −4.6 + 11i along c.", "The remaining notes are on the crystal's structure and ground state.", "The magnetic order is undecided, since the lowest states are too close to rank with confidence."]}, "run_times": {"this_property": ["r²SCAN single point with independent-particle optics (6 atoms, 1,152 k-points, 95 bands, k·p interpolation between the k-points, spin-polarised): 2.3 min on 4 vCPUs (Intel Xeon)."]}}